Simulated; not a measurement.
{"formula": "CsYbP2O7", "space_group": "P2_1/c", "property": "magnetic ground state among collinear orders", "method": {"name": "r²SCAN", "program": "dft", "known_error": "On compounds of Ce, Yb and the actinides in our tests, it told rightly whether a magnet has a net moment or is an antiferromagnet in 29 of 41, and gave moments to 30 of 43 that have no magnetic order. Its competing phases and elements may have used any of our builds. Put on one zero, their energies agreed within 0.13 meV per atom in nine of ten, but about one magnetic run in fifty ended in another state."}, "notes": ["The moments are spins alone, and a site's is that within a sphere whose radius is about 0.4 of its atom's shortest bond.", "The values with spin–orbit coupling rest on a further run, with no atom moved and the spins started along c. All the others leave it out.", "r²SCAN binds trivalent Yb too weakly, by about 0.6 eV for each Yb atom beyond its usual error, and divalent YbCl₂ by 0.4, in our tests against measurement. It also puts Yb's filled 4f levels too high, which narrows the gap of a compound of divalent Yb or closes it.", "Beside the open 4f shell of trivalent Ce, Eu or Yb, the gap in r²SCAN usually opens at the 4f levels, and was 4 to 8 times too narrow in our tests on five oxides.", "With spin–orbit coupling a gap in r²SCAN is usually too narrow, so it needn't be nearer the real one than the gap without."], "caution": "Some of these results are doubtful; see the notes after them.", "structure": {"cell": {"a": 7.88, "b": 10.805, "c": 8.756, "beta": 104.29}, "sites": [["Cs", "4e", 0.1976, 0.1908, 0.0512], ["Yb", "4e", 0.2369, 0.5997, 0.2545], ["P", "4e", 0.1314, 0.5961, 0.8235], ["P", "4e", 0.4276, 0.6298, 0.6835], ["O", "4e", -0.0021, 0.4974, 0.2704], ["O", "4e", 0.0863, 0.7267, 0.7607], ["O", "4e", 0.1519, 0.5864, 0.9986], ["O", "4e", 0.3193, 0.5597, 0.7933], ["O", "4e", 0.3295, 0.6046, 0.5148], ["O", "4e", 0.3917, 0.0717, 0.7712], ["O", "4e", 0.4378, 0.734, 0.2281]], "relaxed_in": "r²SCAN", "starting_structure": "a measured one from the Crystallography Open Database"}, "values": {"magnetic_order": "ferromagnetic", "kind_of_order_is_decided_in_this_method": false, "net_moment_μB_per_formula_unit": 1.0, "magnetisation_T": 0.065, "site_moments_μB": {"Yb": 0.95}, "with_spin_orbit": {"sizes_of_spin_moments_μB": {"Yb": 0.87}, "net_spin_moment_μB_per_formula_unit": 0.92}, "without_it_on_the_same_k_points": {"sizes_of_spin_moments_μB": {"Yb": 0.95}, "net_spin_moment_μB_per_formula_unit": 1.0}, "list_of_orders": [{"order": "spins opposed in all of the Yb–Yb pairs at 5.45 Å, all at 5.50 Å and all at 5.61 Å", "energy_meV_per_magnetic_atom": -0.1}, {"order": "spins opposed in all of the Yb–Yb pairs at 5.45 Å, all at 5.50 Å and none at 5.61 Å", "energy_meV_per_magnetic_atom": -0.1}, {"order": "spins opposed in half of the Yb–Yb pairs at 5.45 Å, all at 5.50 Å and none at 5.61 Å", "energy_meV_per_magnetic_atom": 0.0}, {"order": "spins opposed in all of the Yb–Yb pairs at 5.45 Å, none at 5.50 Å and none at 5.61 Å", "energy_meV_per_magnetic_atom": 0.0}, {"order": "parallel spins", "energy_meV_per_magnetic_atom": 0}]}, "ground_state": {"method": "r²SCAN", "program": "dft", "energy_above_hull_meV_per_atom": 0}, "notes_on_the_results": {"notes": ["By their coarse meshes of k-points, the list's energies can be several meV off.", "The lowest orders that were compared lie within 1 meV per magnetic atom of each other, so in this method the crystal would order only below about 10 K, if at all, unless other pairs of spins couple more strongly.", "The magnetic order is undecided, since the lowest states are too close to rank with confidence. One of them has opposed spins and no net moment, and the values are for another.", "No state is clearly lower than this one, of those found from 14 collinear starts. The list's distances and energies, per Yb, are from rougher runs with fewer k-points, on the structure relaxed from parallel spins. With the full k-points, and relaxed only where that promised a gain, the best other state lies 0.1 meV per Yb lower. That is so slight that parallel spins are shown by convention. In the rougher runs, an opposed order at 0.0 meV per Yb has a gap in r²SCAN that is 0.09 eV wider than parallel spins'. The list leaves out further states, from 0.0 up.", "The ground state's band edges weren't searched for again with spin–orbit coupling, so its gap with that may be too wide."]}}